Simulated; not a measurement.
{"formula": "CrNiGe", "space_group": "P-62m", "property": "relaxed structure and formation energy", "method": {"name": "r²SCAN", "program": "dft", "known_error": "On magnetic metals in our tests, it missed measured formation enthalpies by 0.08 eV per atom and volumes by 2% on average. Its competing phases and elements may have used any of our builds. Put on one zero, their energies agreed within 0.13 meV per atom in nine of ten, but about one magnetic run in fifty ended in another state."}, "notes": ["A learned potential took the relaxation's first steps, and DFT finished it. No distortion of lower symmetry was looked for, except any that an order of spins or orbitals brings, so the crystal may be unstable against one.", "The hull is built from a list of measured and predicted phases of these elements, in the same method. Most of those were relaxed by a learned potential and then loosely by DFT, which in a few left the potential's cell as it was.", "In our tests the cohesive energies of 22 transition metals missed by 0.4 eV per atom on average, and a compound carries its elements' errors in proportion.", "The states at the Fermi level are averaged over about 0.1 eV.", "A label such as Ge1 counts that element's sites, in the structure's order.", "r²SCAN puts the magnetic metals Cr, Fe and Co too low in energy beside many of their compounds, so one that has been made can seem unstable, most of all where that element is among its competing phases. In our tests, the formation energies of CoSb, Co₂P, Zr₂Co, HfCo₂, FeGe, FeSi and Cr₃Si lay about 0.1 to 0.2 eV per atom above measured ones, but those of Pt's alloys with Cr or Fe (CrPt₃, FePt, FePt₃ and Fe₃Pt) lay about as far below.", "r²SCAN can give a metal moments that are too large, or that the real one lacks, and can choose the wrong order.", "r²SCAN's large moments on Cr made several metals' volumes over 5% too large in our tests."], "caution": "Some of these results are doubtful; see the notes after them.", "values": {"formation_energy_eV_per_atom": -0.222, "energy_above_hull_meV_per_atom": 0, "cohesive_energy_eV_per_atom": 4.23, "band_gap_eV": 0.0, "states_at_fermi_level_per_eV_per_atom": 0.36, "unenhanced_sommerfeld_coefficient_mJ_per_K2_per_mol_of_atoms": 0.84, "density_g_per_cm3": 7.6, "volume_Å3_per_atom": 13.35, "magnetic_order": "antiferromagnetic", "kind_of_order_is_decided_in_this_method": true, "net_moment_μB_per_formula_unit": 0.0, "dimensions_of_bonding": 3, "is_polar": false, "nearest_neighbours_Å": {"Ni–Ge": 2.35, "Cr–Ge": 2.58}, "neighbours": {"Cr": "5 Ge (1 at 2.58 and 4 at 2.61 Å), 6 Ni (2 at 2.75 and 4 at 2.92 Å) and 4 Cr at 3.16 Å", "Ni": "4 Ge (2 at 2.35 and 2 at 2.39 Å), 2 Ni at 2.59 Å and 6 Cr (2 at 2.75 and 4 at 2.92 Å)", "Ge1": "6 Ni at 2.39 Å and 3 Cr at 2.58 Å", "Ge2": "3 Ni at 2.35 Å and 6 Cr at 2.61 Å"}, "shortest_distances_of_other_pairs_Å": {"Ge–Ge": 3.52}, "lowest_mixture_of_other_formulas": [{"formula": "NiGe", "space_group": "Pnma", "share_of_atoms": 0.667, "formation_energy_eV_per_atom": -0.263, "structure_is_from": "the Materials Project"}, {"formula": "Cr", "share_of_atoms": 0.333}], "energy_above_that_mixture_meV_per_atom": -46}, "structure": {"cell": {"a": 6.103, "c": 3.724}, "sites": [["Cr", "3f", 0.423, 0, 0], ["Ni", "3g", 0.7554, 0, 0.5], ["Ge", "1a", 0, 0, 0], ["Ge", "2d", "1/3", "2/3", 0.5]], "relaxed_in": "r²SCAN", "before_relaxation": {"source": "a calculated one from the Open Quantum Materials Database", "space_group": "P-62m", "cell": {"a": 6.068, "c": 3.736}, "sites": [["Cr", "3f", 0.429, 0, 0], ["Ni", "3g", 0.7551, 0, 0.5], ["Ge", "1a", 0, 0, 0], ["Ge", "2d", "1/3", "2/3", 0.5]]}}, "notes_on_the_results": {"notes": ["The formation energy is relative to antiferromagnetic bcc Cr, ferromagnetic fcc Ni and diamond Ge.", "Another structure of this formula, one built by analogy with a form of MnNiGe, in space group Pnma, lies 4 meV per atom below the crystal, which counts as a tie, and has nearly the same volume.", "A non-collinear magnetic order, of which none was calculated, is likely to be lower.", "In its magnetic order, a distortion strains the crystal by up to 0.7% and shifts atoms by up to 0.06 Å, which is averaged out in the structure that is given."]}, "run_times": {"relaxation_and_ground_state": ["The learned potential PET-OMat, first guess at the structure, which DFT may not use (9 atoms): 8 s on 4 vCPUs (AMD EPYC).", "r²SCAN single point, 6 runs (9 atoms, spin-polarised): from 13 s (112 k-points) to 46 s (832 k-points) on 4 vCPUs (AMD EPYC), summing to 2.8 min.", "r²SCAN single point, 11 runs (spin-polarised): from 11 s (9 atoms, 539 k-points, light settings) to 46 s (18 atoms, 416 k-points) on 16 vCPUs, summing to 4.6 min.", "r²SCAN relaxation, 4 runs (spin-polarised, 5 steps): from 16 s (9 atoms, 396 k-points) to 42 s (18 atoms, 162 k-points) on 16 vCPUs, summing to 2.1 min.", "r²SCAN single point with band energies (18 atoms, 416 k-points, bands at 260 k-points, spin-polarised): 1.9 min on 16 vCPUs (AMD EPYC).", "Together these used 2.5 vCPU-hours."]}}